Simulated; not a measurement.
{"formula": "Ca2CrSbO6", "space_group": "P2_1/c", "property": "band gap", "method": {"name": "HSE06, without phonons or spin–orbit coupling, but for the values that name the coupling", "program": "dft", "known_error": "In our tests on 44 magnetic insulators of 3d metals, HSE06 missed the measured gap, mostly an edge of absorption, by 0.7 eV on average, and was usually too wide."}, "notes": ["The least direct gap is taken within one spin.", "Excitations within a partly filled d shell can absorb light far below this gap.", "That is with the moments along c, and is only an estimate, since a magnet's band edges may be other states in the two methods.", "Coordinates of k are in the reciprocal axes of the conventional cell.", "The remaining notes are on the crystal's structure and ground state.", "r²SCAN+U can choose the wrong magnetic order, or give one to a crystal that really has none."], "structure": {"cell": {"a": 5.403, "b": 5.518, "c": 9.385, "beta": 124.92}, "sites": [["Ca", "4e", 0.2375, 0.0485, 0.7493], ["Cr", "2a", 0, 0, 0], ["Sb", "2d", 0.5, 0, 0.5], ["O", "4e", 0.1593, 0.2044, 0.4542], ["O", "4e", 0.2506, 0.7074, 0.4528], ["O", "4e", 0.3403, 0.0266, 0.251]], "relaxed_in": "r²SCAN+U (U = 1 eV on Cr)", "starting_structure": "a calculated one from the Open Quantum Materials Database"}, "values": {"band_gap_eV": 3.58, "gap_type": "indirect, but nearly direct", "valence_top_at": "zone-boundary point k = (0.5, 0.5, −0.5)", "conduction_bottom_at": "Γ", "least_direct_gap_eV": 3.61, "least_direct_gap_at": "zone-boundary point k = (0.5, 0.5, −0.5)", "band_gap_with_spin_orbit_eV": 3.58, "sizes_of_the_largest_moments_within_atomic_spheres_μB": {"Cr": 2.46}}, "measured": ["Measured: ordered moment 2.6 μB (for Cr, low-temperature neutron powder diffraction).", "Measured: ordered moment 2.564 μB (for Cr, 2 K, neutron powder diffraction)."], "ground_state": {"method": "r²SCAN+U", "program": "dft", "energy_above_hull_meV_per_atom": 0, "band_gap_eV": 2.27, "band_gap_with_spin_orbit_eV": 2.27, "magnetic_order": "ferromagnetic"}, "notes_on_the_results": {"notes": ["Both edges belong to the majority spin.", "Spin–orbit coupling doesn't change the gap in r²SCAN+U on this structure, and so is taken not to change HSE06's."]}, "run_times": {"this_property": ["HSE06 single point with band energies (20 atoms, 36 k-points, bands at 1 k-point, spin-polarised): 2.3 min on 16 vCPUs (AMD EPYC)."]}}